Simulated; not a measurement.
{"formula": "V2FePd6", "space_group": "Fmmm", "property": "Bader charges", "method": {"name": "r²SCAN, with Bader's analysis of the density", "program": "our DFT code", "known_error": "In our tests on over 100 crystals, our DFT code's and VASP's mean charges of an element differed by 0.01 e in the median, and by about 0.3 e at most, in perchlorates, where our DFT code's match a calculation with all the electrons."}, "notes": ["A Bader charge is not an oxidation state: in a salt it's usually smaller, and in an alloy it also counts how the atoms share the space.", "Our own script averages the atoms' charges, and gives any maximum of the density on a bond between two like atoms of a non-metal or metalloid to those atoms.", "Electrons between the atoms, as in an electride, count as an atom's unless the density has a maximum there.", "The remaining notes are on the crystal's structure and ground state.", "r²SCAN puts the magnetic metals Cr, Fe and Co too low in energy beside many of their compounds, so one that has been made can seem unstable, most of all where that element is among its competing phases.", "r²SCAN can give a metal moments that are too large, or that the real one lacks, and can choose the wrong order."], "structure": {"cell": {"a": 3.869, "b": 11.497, "c": 11.654}, "sites": [["V", "8i", 0, 0, 0.34], ["Fe", "4a", 0, 0, 0], ["Pd", "8h", 0, 0.3387, 0], ["Pd", "16m", 0, 0.1583, 0.1675]], "relaxed_in": "r²SCAN", "starting_structure": "a calculated one from the Alexandria database"}, "values": {"mean_charges_e": {"V": 1.13, "Fe": 0.49, "Pd": -0.46}, "mean_basin_volumes_Å3": {"V": 10.2, "Fe": 11.2, "Pd": 16.3}}, "ground_state": {"method": "r²SCAN", "program": "our DFT code", "energy_above_hull_meV_per_atom": 1, "magnetic_order": "antiferromagnetic"}, "run_times": {"this_property": ["Our DFT code, r²SCAN single point with Bader charges (18 atoms, 324 k-points, spin-polarised): 49 s on 16 vCPUs (AMD EPYC)."]}}